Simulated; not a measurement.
{"title": "On amorphous HfO₂ with 6.7 F per nm², one Hf atom takes 4 HCOO in exchange for the surface's halide", "sort": "ligand exchange", "process": "A model of a step in thermal atomic layer etching. Materials and reagents are varied systematically, so this pair needn't be a known or workable etch.", "surface": "amorphous HfO₂ with 6.7 F per nm². The reacting atom is one of the top Hf atoms, chosen for its bonds to F. As prepared it has 5 F and 1 O as neighbours, of which 1 F is terminal. But the starting surface here is a rebuilt form that a search found, 0.21 eV below the prepared one in r²SCAN+rVV10, in which the Hf atom has 5 F and 1 O as neighbours. An O and an F beside that atom have traded sites.", "notation": "Each energy is that of its equation's right side less the left, so it's negative where energy is released. What isn't in square brackets is a gas.", "series": [{"series": "On fluorides and fluorinated surfaces, a metal atom takes 4 HCOO in exchange for the surface's halide", "what_changes": "the surface", "here": "amorphous HfO₂ with 6.7 F per nm²"}, {"series": "On surfaces of HfO₂ that end in a halide, a metal atom takes 4 HCOO in exchange for the surface's halide", "what_changes": "the face or the site", "here": "amorphous HfO₂ with 6.7 F per nm²"}, {"series": "On amorphous HfO₂ with 6.7 F per nm², one Hf atom takes 4 of an anionic ligand in exchange for the surface's halide", "what_changes": "the ligand", "here": "HCOO"}, {"series": "On amorphous HfO₂ with 6.7 F per nm², one Hf atom takes one HCOO after another", "what_changes": "their number", "here": 4}, {"series": "On fluorides and fluorinated surfaces, a metal atom takes as many HCOO as its valence", "what_changes": "the surface", "here": "amorphous HfO₂ with 6.7 F per nm²"}], "method": {"slab": "The slab was cut from a glass that the learned potential PET-MAD-S 1.6 quenched from the melt, and that r²SCAN+rVV10 relaxed to zero stress. Its lower part is held, and carries three split water molecules. That potential placed the water, and annealed the slab, and r²SCAN+rVV10 then chose among several forms. The top's F atoms took the places of the hydroxyls from four split water molecules. For this record DFT relaxed all but the 49 held atoms of the slab's 97 (Hf₂₈H₆O₅₅F₈), in a periodic cell of 11.05 by 10.82 Å at 92° (1.19 nm²) that is 32.5 Å high.", "dft": "Plane-wave PAW DFT in our DFT code, with a cutoff of 570 eV (around which the plane waves fade out), the Γ point alone, Gaussian smearing of 0.02 eV and a dipole correction. Each gas is one molecule in a box, at the same cutoff. Structures were converged on r²SCAN+rVV10's own forces, to 0.03 eV/Å unless a doubt says otherwise, by our optimiser, in which a learned potential only chooses the next point. Each energy is then a single point with a search for lower electronic states, magnetic ones included. The values in HSE06-D3(BJ), rev-vdW-DF2, RPBE and ωB97M-V are such single points on r²SCAN+rVV10's structures, and not those methods' own minima or saddles. RPBE has no dispersion term, so can put a state that dispersion binds, as it does a large adsorbed molecule, far too high.", "search": "Each changed surface was searched with the potential PET-MAD-S 1.6, learned from r²SCAN without spin, with D3(BJ) added, in 432 to 528 relaxations from random starts, short hot dynamics, ligands placed anew and hops of anions. Only forms in which every ligand is whole and bonded to the reacting atom, and no other metal atom has moved by over 1.6 Å, were counted. Those counts include a deeper search, from new starts and with more moves of anions, for the surface with 3 HCOO on its Hf atom and 3 F fewer, the surface with 4 HCOO on its Hf atom and 4 F fewer and the surface without its Hf atom and 4 F. The vacancy was also searched without the limit on moves, which gained 0.1 eV at most. More starts were then made from these states' forms and their relatives' (with other ligands, or more or fewer, on this slab or a like one), and most were first relaxed and ranked with a second learned potential. Such a start led DFT to the given form of [the starting surface] and [the surface with 4 HCOO on its Hf atom and 4 F fewer]. This record's counts and times leave out that ranking, and the starts that weren't kept. Molecules' shapes and spins were searched with the learned potential OrbMol-v2. DFT relaxed the lowest one or few of each, and its own lowest is given. A lower form may exist."}, "known_errors": ["This sort missed our check against the temperatures at which chlorosilanes and TiCl₄ begin to etch fluoride powders, which tests only an order. Over 17 cases, the energy of an atom's whole removal from one flat face in r²SCAN+rVV10 put 28 of 38 like pairs (74%) in the measured order, where the mark was 75% and chance gives 50%. Those cases rest on seven slabs, and no other ligand or sort of surface was tested.", "A search with twice the effort and another seed led DFT to a form of one of the changed surfaces over 0.1 eV lower in 11 of 46 repeated cases (by up to 1.33 eV). Those repeats were made without any deeper search. On halides, slabs with 1.5 to 2.1 times the atoms changed 12 cases' energies by 0.076 eV on average (2.1% of their mean size), and by at most 0.22. VASP, on the same structures and where it found the same total moments, changed 26 cases' energies by 0.035 eV on average (1.3% of their mean size), and by at most 0.18. A finer k-mesh changed 24 cases' energies by 0.007 eV on average (0.2% of their mean size), and by at most 0.08.", "With two or more ligands on the atom, one search alone can miss a far lower form. ", "Molecules and crystals passed our check of the changes between like cases, against measured or tabulated enthalpies, which include the vibrations that these energies lack. r²SCAN+rVV10's mean errors, with their shares of the enthalpies' mean size, were 0.17 eV (5%) for 19 sublimations of halides, 0.10 eV (9%) for 13 gaseous dimers and adducts, 0.31 eV (33%) for 9 gas reactions that each exchange two to four F for Cl (half of it from InF₃ alone) and 0.33 eV (35%) for 4 reactions that form gaseous acetylacetonates. In the first two groups its values mostly lie above the enthalpies. On r²SCAN+rVV10's structures the four shares were 4, 8, 50 and 52% in HSE06-D3(BJ); 11, 10, 39 and 46% in rev-vdW-DF2; 43, 42, 41 and 53% in RPBE; 4, 5, 35 and 24% in ωB97M-V.", "Energies are electronic ones, extrapolated to no smearing, with no zero-point, thermal or entropy terms and no spin–orbit coupling. They hold for this slab and coverage, and the slab's size wasn't varied for this case.", "These are differences between minima. No barrier was calculated, nor any decomposition of the ligands, and each gas is the one written molecule, though some would condense or form larger ones."], "doubts": ["This is one patch of 1.2 nm² of one glass, whose sites differ from each other and from other patches'."], "values": [{"quantity": "energy to take up the last ligand from its acid", "definition": "[the surface with 3 HCOO on its Hf atom and 3 F fewer] + HCOOH → [the surface with 4 HCOO on its Hf atom and 4 F fewer] + HF", "eV": {"r²SCAN+rVV10": 0.12, "HSE06-D3(BJ)": 0.1, "rev-vdW-DF2": 0.16, "RPBE": 0.76, "ωB97M-V": 0.09}, "agreement": "The 4 methods with dispersion agree on the sign, and span 0.07 eV, or 58% of r²SCAN+rVV10's value. RPBE, without dispersion, has the same sign as r²SCAN+rVV10."}, {"quantity": "energy for the atom to leave with its ligands", "definition": "[the surface with 4 HCOO on its Hf atom and 4 F fewer] → [the surface without its Hf atom and 4 F] + Hf(HCOO)₄", "eV": {"r²SCAN+rVV10": 5.54, "HSE06-D3(BJ)": 5.38, "rev-vdW-DF2": 4.6, "RPBE": 1.69, "ωB97M-V": 5.74}, "agreement": "The 4 methods with dispersion agree on the sign, and span 1.14 eV, or 21% of r²SCAN+rVV10's value. RPBE, without dispersion, has the same sign as r²SCAN+rVV10."}, {"quantity": "energy for the atom to leave as its plain halide", "definition": "[the starting surface] → [the surface without its Hf atom and 4 F] + HfF₄", "eV": {"r²SCAN+rVV10": 4.53, "HSE06-D3(BJ)": 4.27, "rev-vdW-DF2": 3.63, "RPBE": 1.97, "ωB97M-V": 4.66}, "agreement": "The 4 methods with dispersion agree on the sign, and span 1.03 eV, or 23% of r²SCAN+rVV10's value. RPBE, without dispersion, has the same sign as r²SCAN+rVV10."}, {"quantity": "energy of the whole removal from this site", "definition": "[the starting surface] + 4 HCOOH → [the surface without its Hf atom and 4 F] + Hf(HCOO)₄ + 4 HF", "eV": {"r²SCAN+rVV10": 5.12, "HSE06-D3(BJ)": 5.0, "rev-vdW-DF2": 4.55, "RPBE": 3.68, "ωB97M-V": 5.14}, "agreement": "The 4 methods with dispersion agree on the sign, and span 0.59 eV, or 12% of r²SCAN+rVV10's value. RPBE, without dispersion, has the same sign as r²SCAN+rVV10."}], "notes": ["In the search for the surface with 3 HCOO on its Hf atom and 3 F fewer, the learned potential met a form 0.31 eV below its own lowest, in which a ligand was no longer bonded to the reacting atom, and which DFT didn't calculate. That form was passed over, so the state may be metastable.", "With 3 HCOO, 1 of the surface's own O has changed site. That state's energy includes this, on which the methods can differ much.", "In the search for the surface with 4 HCOO on its Hf atom and 4 F fewer, the learned potential met a form 0.33 eV below the given one, in which a ligand was no longer bonded to the reacting atom, and which DFT didn't calculate. That form was passed over, so the state may be metastable.", "With 4 HCOO, 1 of the surface's own O has changed site. That state's energy includes this, on which the methods can differ much.", "Around the vacancy, 1 of the surface's own O has changed site. That state's energy includes this, on which the methods can differ much."], "states": {"about": "All of these are r²SCAN+rVV10's, unless a key names another method. An atom's number is its place in the cell, and a bonded neighbour is any atom within about 1.3 times the sum of the covalent radii. A slab's gap and edges are those of the whole thin slab at its k-points, surface states and underside included, so they aren't the material's own. Where a molecule has no bound empty level, its LUMO is a state of its box. The dipole is the whole cell's, and is positive where its positive end is on top. Numbers differ from state to state. Positions are those of the reacting atom, its ligands and their bonded neighbours, or of the atoms around a vacancy, with the vacuum along +z.", "each": [{"state": "the starting surface", "formula": "Hf₂₈H₆O₅₅F₈", "other_starts_relaxed_by_dft_lie_higher_by_eV": [0.21], "bonded_neighbours_Å": {"Hf55": "F97 1.88, F72 2.07, F94 2.12, F96 2.16, F95 2.20, O81 1.94"}, "bonds_that_tie_it_to_the_surface_Å": {"Hf55": [1.94, 2.07, 2.12, 2.16, 2.2]}, "bader_charges_e": {"Hf55": 2.83}, "gap_eV": {"r²SCAN+rVV10": 4.42, "HSE06-D3(BJ)": 5.53}, "band_edges_from_the_vacuum_eV": {"r²SCAN+rVV10": {"highest_filled": -7.47, "lowest_empty": -3.05}, "HSE06-D3(BJ)": {"highest_filled": -8.19, "lowest_empty": -2.66}}, "dipole_e_Å": -0.63, "positions_Å": "Hf55 4.42 5.08 17.03; F72 5.22 3.18 17.17; O81 6.02 6.02 16.47; F94 3.00 6.65 17.15; F95 2.74 3.65 16.98; F96 3.51 5.46 15.11; F97 4.49 5.29 18.90"}, {"state": "the surface with 3 HCOO on its Hf atom and 3 F fewer", "formula": "Hf₂₈C₃H₉O₆₁F₅", "other_starts_relaxed_by_dft_lie_higher_by_eV": [0.08, 0.1, 0.34], "bonded_neighbours_Å": {"Hf55": "O80 1.94, O101 2.16, O95 2.20, O105 2.20, F70 2.07, F94 2.10, F93 2.11"}, "bonds_that_tie_it_to_the_surface_Å": {"Hf55": [1.94, 2.07, 2.1, 2.11]}, "ligands'_bonds_to_metal_atoms_Å": ["HCOO: O95–Hf55 2.20, O97–Hf78 2.16", "HCOO: O99–Hf71 2.22, O101–Hf55 2.16", "HCOO: O103–Hf73 2.28, O105–Hf55 2.20, O105–Hf73 2.48"], "rise_from_its_starting_place_Å": -0.19, "bader_charges_e": {"Hf55": 2.81, "O95": -1.26, "O97": -1.29, "O99": -1.27, "O101": -1.28, "O103": -1.23, "O105": -1.3, "sum over the ligands": -2.21}, "gap_eV": {"r²SCAN+rVV10": 3.66, "HSE06-D3(BJ)": 4.79}, "dipole_e_Å": 0.36}, {"state": "the surface with 4 HCOO on its Hf atom and 4 F fewer", "formula": "Hf₂₈C₄H₁₀O₆₃F₄", "other_starts_relaxed_by_dft_lie_higher_by_eV": [0.12, 0.28, 0.32, 0.34, 0.4], "bonded_neighbours_Å": {"Hf55": "O80 1.91, O94 2.16, O100 2.17, O104 2.21, O108 2.44, F70 2.02, F93 2.09"}, "bonds_that_tie_it_to_the_surface_Å": {"Hf55": [1.91, 2.02, 2.09]}, "ligands'_bonds_to_metal_atoms_Å": ["HCOO: O94–Hf55 2.16, O96–Hf78 2.17", "HCOO: O98–Hf71 2.24, O100–Hf55 2.17", "HCOO: O102–Hf73 2.24, O104–Hf55 2.21, O104–Hf73 2.53", "HCOO: O106–Hf72 2.29, O108–Hf55 2.44, O108–Hf71 2.36"], "rise_from_its_starting_place_Å": -0.05, "bader_charges_e": {"Hf55": 2.78, "O94": -1.27, "O96": -1.3, "O98": -1.27, "O100": -1.29, "O102": -1.23, "O104": -1.3, "O106": -1.28, "O108": -1.29, "sum over the ligands": -2.97}, "gap_eV": {"r²SCAN+rVV10": 3.6, "HSE06-D3(BJ)": 4.73}, "band_edges_from_the_vacuum_eV": {"r²SCAN+rVV10": {"highest_filled": -5.95, "lowest_empty": -2.35}, "HSE06-D3(BJ)": {"highest_filled": -6.6, "lowest_empty": -1.87}}, "dipole_e_Å": 0.39, "positions_Å": "Hf55 4.40 5.65 16.98; F70 6.16 5.26 16.07; Hf71 7.51 6.67 15.36; Hf72 7.62 10.95 15.34; Hf73 4.70 1.50 15.90; Hf78 1.82 3.27 15.11; O80 3.40 5.45 15.37; F93 2.98 7.16 17.22; O94 2.94 4.83 18.35; C95 2.19 3.83 18.25; O96 2.12 3.06 17.25; H97 1.56 3.59 19.12; O98 7.65 6.91 17.58; C99 6.92 6.75 18.58; O100 5.72 6.32 18.58; H101 7.34 6.99 19.56; O102 5.14 1.51 18.10; C103 5.21 2.74 18.30; O104 4.97 3.56 17.36; H105 5.49 3.12 19.29; O106 5.81 9.90 16.26; C107 5.17 8.85 16.46; O108 5.51 7.66 16.14; H109 4.21 8.95 16.99"}, {"state": "HCOOH", "formula": "CH₂O₂", "bonded_neighbours_Å": {"H1": "O2 0.97"}, "bader_charges_e": {"H1": 0.59, "O4": -1.21}}, {"state": "HF", "formula": "HF", "bonded_neighbours_Å": {"H1": "F2 0.92"}, "bader_charges_e": {"H1": 0.72, "F2": -0.72}}, {"state": "the surface without its Hf atom and 4 F", "formula": "Hf₂₇H₆O₅₅F₄", "other_starts_relaxed_by_dft_lie_higher_by_eV": [0.21, 0.35, 0.42], "bonded_neighbours_Å": {"F92": "Hf82 1.91", "Hf82": "F92 1.91, O81 1.96, O67 1.99, O76 2.11, O54 2.18", "Hf77": "O23 2.00, O51 2.01, O73 2.07, O76 2.15, O53 2.24, O64 2.26", "Hf72": "O23 1.98, O57 1.99, O51 2.07, O65 2.08, F80 2.23, F75 2.34", "Hf70": "F69 1.89, O55 2.01, O78 2.05, O60 2.07, O66 2.11", "Hf24": "O44 2.00, O64 2.01, O25 2.02, O51 2.08, O10 2.11, O79 2.23", "O79": "Hf48 1.99, Hf38 2.20, Hf24 2.23", "Hf38": "O34 1.99, O29 2.05, O10 2.09, O55 2.13, O79 2.20, O83 2.29, O44 2.34"}, "gap_eV": {"r²SCAN+rVV10": 4.35, "HSE06-D3(BJ)": 5.45}, "dipole_e_Å": -0.44, "positions_Å": "Hf24 4.00 3.95 12.77; Hf38 6.21 5.76 11.69; Hf70 7.59 6.55 15.21; Hf72 4.60 1.57 15.97; Hf77 2.01 3.12 15.26; O79 4.14 6.14 12.36; Hf82 1.89 7.03 15.51; F92 3.17 6.84 16.91"}, {"state": "Hf(HCOO)₄", "formula": "HfC₄H₄O₈", "other_starts_relaxed_by_dft_lie_higher_by_eV": [0.0], "bonded_neighbours_Å": {"Hf1": "8 O at 2.19 to 2.20, C11 2.55, C7 2.55, C15 2.55, C3 2.55"}, "bader_charges_e": {"Hf1": 2.75, "O2": -1.24, "O4": -1.22, "O6": -1.22, "O8": -1.24, "O10": -1.22, "O12": -1.24, "O14": -1.24, "O16": -1.22}, "homo_lumo_gap_eV": {"r²SCAN+rVV10": 5.24, "HSE06-D3(BJ)": 6.6}, "positions_Å": "Hf1 8.20 7.63 9.77; O2 6.32 7.29 10.85; C3 6.89 6.46 11.62; O4 8.12 6.22 11.47; H5 6.32 5.97 12.42; O6 6.88 7.64 8.01; C7 7.12 6.42 7.80; O8 7.91 5.80 8.59; H9 6.66 5.89 6.96; O10 10.28 6.92 9.85; C11 10.58 7.66 8.87; O12 9.68 8.38 8.34; H13 11.60 7.68 8.47; O14 8.89 9.03 11.31; C15 8.20 9.96 10.79; O16 7.51 9.72 9.76; H17 8.21 10.96 11.23"}, {"state": "HfF₄", "formula": "HfF₄", "bonded_neighbours_Å": {"Hf1": "F5 1.89, F2 1.89, F4 1.89, F3 1.89"}, "bader_charges_e": {"Hf1": 2.78, "F5": -0.69}}]}, "run_times": ["r²SCAN+rVV10 relaxation in our DFT code, with the learned potential PET-MAD choosing the steps, 22 runs (92 to 109 atoms): 44 to 158 s each on 16 vCPUs (AMD EPYC, AMD EPYC 9755, Intel Xeon).", "r²SCAN+rVV10 single point in our DFT code, with a search for lower electronic states, 22 runs (92 to 109 atoms): 86 to 378 s each on 16 vCPUs (AMD EPYC, AMD EPYC 9755, Intel Xeon).", "search for low forms with the learned potential PET-MAD and D3(BJ), 10 runs (92 to 109 atoms): 970 to 3,118 s each on 16 vCPUs (AMD EPYC, Intel Xeon).", "search for low forms with the learned potential PET-MAD and D3(BJ), 2 runs (92 to 97 atoms): 1,340 to 1,864 s each on 32 vCPUs (AMD EPYC, Intel Xeon).", "rev-vdW-DF2 single point in our DFT code, with a search for lower electronic states, 5 runs (92 to 109 atoms): 72 to 145 s each on 16 vCPUs (AMD EPYC, AMD EPYC 9755, Intel Xeon, Intel Xeon 6975P-C).", "RPBE single point in our DFT code, with a search for lower electronic states, 5 runs (92 to 109 atoms): 41 to 126 s each on 16 vCPUs (AMD EPYC, AMD EPYC 9755, Intel Xeon, Intel Xeon 6975P-C).", "HSE06-D3(BJ) single point in our DFT code, with a search for lower electronic states, 2 runs (97 to 109 atoms): 20 to 22 s each on one H100.", "ωB97M-V single point in our DFT code, with a search for lower electronic states, 2 runs (97 to 109 atoms): 52 to 63 s each on one H100.", "HSE06-D3(BJ) single point in our DFT code, with a search for lower electronic states, 2 runs (92 to 106 atoms): 432 to 822 s each on 16 vCPUs (AMD EPYC, AMD EPYC 9755).", "ωB97M-V single point in our DFT code, with a search for lower electronic states, 2 runs (92 to 106 atoms): 2,023 to 2,588 s each on 16 vCPUs (AMD EPYC).", "search for a molecule's low forms with the learned potential OrbMol-v2, 4 runs (2 to 17 atoms): 11 to 76 s each on 8 vCPUs (AMD EPYC, Intel Xeon).", "r²SCAN+rVV10 relaxation of a molecule in our DFT code, with the learned potential OrbMol-v2 choosing the steps, 5 runs (2 to 17 atoms): 12 to 52 s each on 16 vCPUs (AMD EPYC).", "r²SCAN+rVV10 single point of a molecule in our DFT code, with a search for lower electronic states, 3 runs (2 to 5 atoms): 32 to 57 s each on 8 vCPUs (AMD EPYC).", "rev-vdW-DF2 single point of a molecule in our DFT code, with a search for lower electronic states, 3 runs (2 to 5 atoms): 18 to 22 s each on 8 vCPUs (AMD EPYC).", "RPBE single point of a molecule in our DFT code, with a search for lower electronic states, 3 runs (2 to 5 atoms): 9 to 13 s each on 8 vCPUs (AMD EPYC).", "HSE06-D3(BJ) single point of a molecule in our DFT code, with a search for lower electronic states, 2 runs (2 to 5 atoms): 19 to 28 s each on 8 vCPUs (AMD EPYC).", "ωB97M-V single point of a molecule in our DFT code, with a search for lower electronic states, 2 runs (2 to 5 atoms): 66 to 72 s each on 8 vCPUs (AMD EPYC).", "HSE06-D3(BJ) single point in our DFT code, with a search for lower electronic states (92 atoms): 20 s on one H200.", "ωB97M-V single point in our DFT code, with a search for lower electronic states (92 atoms): 46 s on one H200.", "r²SCAN+rVV10 single point of a molecule in our DFT code, with a search for lower electronic states, 2 runs (17 atoms): 47 to 55 s each on 16 vCPUs (AMD EPYC).", "rev-vdW-DF2 single point of a molecule in our DFT code, with a search for lower electronic states (17 atoms): 29 s on 16 vCPUs (AMD EPYC).", "RPBE single point of a molecule in our DFT code, with a search for lower electronic states (17 atoms): 20 s on 16 vCPUs (AMD EPYC).", "HSE06-D3(BJ) single point of a molecule in our DFT code, with a search for lower electronic states, 2 runs (5 to 17 atoms): 11 s each on one H200.", "ωB97M-V single point of a molecule in our DFT code, with a search for lower electronic states, 2 runs (5 to 17 atoms): 17 to 30 s each on one H100."]}